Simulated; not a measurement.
{"formula": "SrZn2(AsO4)2", "space_group": "P2_1/c", "property": "point defect", "of": {"defect": "As vacancy", "site": ["As", "4e", 0.4503, 0.7033, 0.062]}, "method": {"name": "HSE06 supercell at one k-point, with the atoms held where r²SCAN left them after a search in PBEsol, and corrected for its size, with a higher spin's energy counted from its closed shell's by a second code", "program": "VASP 6.6.1, with our DFT code for the band gap and the permittivities, our DFT code for the energy of a higher spin against its closed shell, and pydefect 0.10.1 for the correction", "known_error": "This sort of defect wasn't checked systematically, but donors' levels deeper than 0.1 eV were 0.3 eV from measured ones on average, and anion vacancies' 0.5 eV. None of those checks against measurement had a state whose energy was counted from its closed shell's by a second code, as one is here."}, "notes": ["Only the nearest neighbours are listed, so longer bonds may be left out.", "The remaining notes are on the crystal's structure and ground state.", "The gap in r²SCAN is typically 20 to 30% too narrow, by our tests."], "caution": "Some of these results are doubtful; see the notes after them.", "values": {"host_band_gap_eV": 5.08, "stable_charges": [3, 2, 1, 0, -1, -3, -5], "further_charges_may_be_stable": true, "transition_levels": [{"charges": "+3/+2", "above_valence_band_eV": 1.14, "below_conduction_band_eV": 3.94}, {"charges": "+2/+1", "above_valence_band_eV": 1.8, "below_conduction_band_eV": 3.28}, {"charges": "+1/0", "above_valence_band_eV": 2.26, "below_conduction_band_eV": 2.81}, {"charges": "0/-1", "above_valence_band_eV": 2.78, "below_conduction_band_eV": 2.29}, {"charges": "-1/-3", "above_valence_band_eV": 3.73, "below_conduction_band_eV": 1.34}, {"charges": "-3/-5", "above_valence_band_eV": 4.99, "below_conduction_band_eV": 0.08}]}, "structure": {"cell": {"a": 8.597, "b": 9.753, "c": 9.278, "beta": 92.06}, "sites": [["Sr", "4e", 0.2487, 0.0834, 0.1149], ["Zn", "4e", 0.0769, 0.6851, 0.0485], ["Zn", "4e", 0.4276, 0.0735, 0.7217], ["As", "4e", 0.0595, 0.0827, 0.7512], ["As", "4e", 0.4503, 0.7033, 0.062], ["O", "4e", 0.0195, 0.0647, 0.312], ["O", "4e", 0.0607, 0.6255, 0.6151], ["O", "4e", 0.0693, 0.2002, 0.6189], ["O", "4e", 0.2382, 0.0664, 0.8324], ["O", "4e", 0.2832, 0.6322, 0.0002], ["O", "4e", 0.4164, 0.2056, 0.5677], ["O", "4e", 0.4283, 0.6331, 0.6186], ["O", "4e", 0.4746, 0.1037, 0.3025]], "relaxed_in": "r²SCAN", "starting_structure": "a measured one from the Crystallography Open Database"}, "ground_state": {"method": "r²SCAN", "program": "our DFT code", "energy_above_hull_meV_per_atom": 0, "magnetic_order": "none"}, "notes_on_the_results": {"notes": ["Charges from +3 to −5 were calculated, in a supercell of 104 atoms whose images lie 12.4 Å apart. There, at one mean-value k-point, away from Γ, VASP relaxed 75 defect structures with PBEsol, and then, with r²SCAN, the best at each charge that the defect held. A relaxation stops, often at its first step in the second functional, once it is predicted to gain under 4 meV more in the first or 8 meV in the second, and that gain is counted. One that runs out of steps may have up to 50 meV left. The size correction (after Kumagai and Oba) uses a static permittivity of 7.1 to 7.6 by axis. Of two sites it is on the one that is lowest in PBEsol at a charge of −5. Its other charges were started only there, and on another site its levels may differ.", "VASP then ran HSE06 on nine of the defect's structures and on the perfect cell, with the atoms held. Those are the states that were stable in r²SCAN or might become so, and the hybrid hasn't tested any other charge. The valence-band top is the perfect cell's highest level, moved by r²SCAN's step from its k-point to the true top, and the gap of 5.1 eV is HSE06's by our DFT code.", "A hybrid can put a charge's structures and spins in another order than r²SCAN does, and tends to favour bonds between anions. So any other one that r²SCAN had relaxed was to be repeated too, if by r²SCAN's differences of energy it would come within 0.2 eV of being stable in HSE06, or within 0.8 eV where it has more such bonds than r²SCAN's choice. That added two runs, at a charge of +2 and +1, but none of them changes the stable states.", "As the Fermi level rises through the gap, the defect's charge goes from +3 to +2, then +1, then 0, then −1, then −3, then −5. (+3/+2) lies 1.14 eV above the valence-band top and 3.94 eV below the conduction-band bottom. (+2/+1) lies 1.80 eV above the valence-band top and 3.28 eV below the conduction-band bottom. (+1/0) lies 2.26 eV above the valence-band top and 2.81 eV below the conduction-band bottom. (0/−1) lies 2.78 eV above the valence-band top and 2.29 eV below the conduction-band bottom. (−1/−3) lies 3.73 eV above the valence-band top and 1.34 eV below the conduction-band bottom. It takes more than one electron at once, but there the charge −2 lies 0.01 eV higher, so near that a negative U isn't shown. (−3/−5) lies 4.99 eV above the valence-band top and 0.08 eV below the conduction-band bottom. It takes more than one electron at once (negative U), and there the charge −4 lies 0.43 eV higher.", "At a charge of −5, one Zn atom nearby moves 1.8 Å towards the site, and then has 3 O at 1.82 to 2.18 Å. At a charge of −3, one Zn atom nearby moves 1.9 Å towards the site, and then has 4 O at 1.94 to 2.16 Å, while one other Zn atom moves 1.4 Å towards the site, and two O have formed a bond of 1.48 Å. At a charge of −1, one Zn atom nearby moves 1.7 Å towards the site, and then has 4 O at 1.86 to 2.23 Å, and 3 atoms have between them formed 2 O–O bonds of 1.42 to 1.49 Å. At a charge of 0, with one unpaired electron and 93% of the atoms' spin on three O, one O atom nearby moves 2.0 Å, into the empty site, and then has 2 O at 1.37 Å. At a charge of +1, one O atom nearby moves 1.7 Å, and then has 1 O at 1.35 Å, while 2 other O atoms move 1.0 to 1.5 Å, and 4 atoms have between them formed 2 O–O bonds of 1.35 Å.", "Where a closed shell's last filled and first empty orbitals lay close in energy and were at least partly localised, our DFT code relaxed it in r²SCAN both without spin and as a triplet. For the charge of +3, where they lay 0.09 eV apart, the triplet was then relaxed in VASP too, and there it lies 0.68 eV lower than the closed shell, and so takes its place. Our DFT code then ran HSE06 on both spins, each held at its own structure in r²SCAN. The higher spin's energy is VASP's for the closed shell plus our DFT code's difference, and its atoms' spins are our DFT code's, by Hirshfeld's partition. In HSE06 the triplet at +3 is 1.70 eV lower than the closed shell, and takes its place. No state with opposed spins and no net moment was sought.", "At a charge of 0, HSE06 leaves a force of 1.7 eV/Å, net of any in the perfect cell, on an atom, so that state might gain up to some tenths of an eV by relaxing.", "At a charge of −1 at least one starting structure didn't settle, or rearranged the whole cell, and is left out. At a charge of −3 or above, the vacancy's holes can bond the anions around it in many ways. So further starting structures brought those anions together, or moved one towards the empty site. The most promising new structures, if any, were also relaxed in r²SCAN, and count where it finds them clearly lower. A still lower one isn't ruled out. That near the conduction-band bottom, and at so high a charge, (−3/−5) may not lie in the gap at all, given the error of the correction for the cell's size. At a charge of −5 the correction for the cell's size is 5.4 eV. It takes the charge as a point, and hasn't been tested here at so high a charge, so what rests on that state is less sure than usual.", "In the study in r²SCAN, the last hole at a charge of +3 is bound hardly more deeply, if at all, than one that traps itself in the perfect crystal, which gains 0.87 eV with its self-interaction avoided. So it may belong or pass to the host, and that charge may not be stable. In the study in r²SCAN, the last electron at a charge of −5 is bound hardly more deeply, if at all, than one that traps itself in the perfect crystal, which gains 0.45 eV with its self-interaction avoided. So it may belong or pass to the host, and that charge may not be stable. HSE06 often makes so wide a gap too narrow, by a few tenths of an eV or, in the widest, by over 2 eV, so levels may lie further from one edge or both than is given, and one just inside the true gap may be missed."]}, "run_times": {"this_property": ["Our DFT code, r²SCAN single point (52 atoms, 16 k-points): 14 s on 16 vCPUs (AMD EPYC).", "Our DFT code, HSE06 single point (52 atoms, 8 k-points): 3.6 min on 32 vCPUs (AMD EPYC).", "Our DFT code, r²SCAN single point with band energies (52 atoms, 36 k-points, bands at 4 k-points): 24 s on 16 vCPUs (AMD EPYC).", "Our DFT code, r²SCAN DFPT Γ-point phonons, permittivity and Born charges with their ground state (52 atoms, 16 k-points, further k-points of its own for the field's response): 5.8 min on 16 vCPUs (AMD EPYC).", "pydefect, finite-size charge corrections, 93 runs: 2 to 5 s each on 4 vCPUs, summing to 3.8 min.", "Our DFT code, r²SCAN relaxation of a supercell's atoms, to compare its spins, 2 runs (103 atoms, 1 k-point): 5.7 min (6 steps) and 64 min (spin-polarised, 18 steps) on 4 vCPUs (Intel Xeon).", "Our DFT code, HSE06 single point of a supercell, to compare its spins, 2 runs (103 atoms, 1 k-point): 21 min and 85 min (spin-polarised) on 4 vCPUs (Intel Xeon).", "Its runs, timed or not, include those on the perfect crystal, and the semilocal search for the defect's structures."]}}